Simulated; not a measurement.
{"formula": "Co3AsO8", "space_group": "C2/m", "property": "a calculation that gave no result", "of": {"calculation": "a slab", "settings": {"faces": 3, "most_electrons": 3000, "hybrid_electrons": 1650, "states": true, "thickness": 12, "hybrid": true}, "face": "(2 0 -1)", "cut": "1 of 2"}, "method": {"name": "a slab, for the crystal as relaxed in r²SCAN+U (U = 2.3 eV on Co)", "program": "dft"}, "notes": ["The remaining notes are on the crystal's structure and ground state.", "In our tests on oxides, the gap in r²SCAN with a U missed measured ones by 0.5 eV on average, and was about as often too wide as too narrow.", "r²SCAN+U can choose the wrong magnetic order, or give one to a crystal that really has none.", "With a U, an order of the d orbitals can distort a crystal far more than it really does."], "caution": "Some of these results are doubtful; see the notes after them.", "structure": {"cell": {"a": 9.64, "b": 5.616, "c": 5.621, "beta": 125.65}, "sites": [["Co", "2a", 0, 0, 0], ["Co", "4e", 0.25, 0.25, 0], ["As", "2c", 0, 0, 0.5], ["O", "4i", 0.2351, 0, 0.7544], ["O", "4i", 0.2412, 0, 0.2043], ["O", "8j", 0.012, 0.2224, 0.7547]], "relaxed_in": "r²SCAN+U (U = 2.3 eV on Co)", "starting_structure": "a calculated one, made by putting other elements into a structure from the Materials Project or the Crystallography Open Database and relaxing it with the learned potential PET-OMat"}, "ground_state": {"method": "r²SCAN+U", "program": "dft", "energy_above_hull_meV_per_atom": 139, "magnetic_order": "antiferromagnetic"}, "notes_on_the_results": {"notes": ["Those differ slightly, which adds to the error of any difference between the runs, and can by itself fail a check.", "The slab of (2 0 -1) gave no values. A run needed more time or memory than it was given.", "The remaining notes are on the crystal's structure and ground state.", "The crystal's relaxation began in space group R-3m with 12 atoms in the primitive cell, and didn't keep that symmetry."]}, "run_times": {"this_calculation": ["The learned potential PET-OMat, first guess at the structure, which DFT may not use (24 atoms): 11 s on 4 vCPUs (AMD EPYC).", "The learned potential PET-OMat, screening and relaxations of candidate slabs, 4 runs: from 1.8 min (at most 96 atoms, 1 face) to 4.1 min (at most 200 atoms, 3 faces) on 16 vCPUs, summing to 13 min.", "r²SCAN+U single point, with its SCF unconverged, 3 runs (120 atoms, 9 k-points, spin-polarised, cell with vacuum): 99 min to 2.6 h each on 16 vCPUs, summing to 6.4 h.", "r²SCAN+U single point, with its SCF unconverged, 4 runs (120 atoms, 12 k-points, spin-polarised, cell with vacuum): 21 to 62 min each on 32 vCPUs, summing to 3.0 h.", "r²SCAN+U single point (120 atoms, 9 k-points, spin-polarised, cell with vacuum): 5.0 h on 32 vCPUs (AMD EPYC).", "r²SCAN+U single point, 14 runs (spin-polarised): from 13 s (24 atoms, 72 k-points) to 7.9 min (120 atoms, 15 k-points, cell with vacuum) on 16 vCPUs, summing to 32 min.", "r²SCAN+U relaxation in a fixed cell, 11 runs (spin-polarised): from 51 s (24 atoms, 63 k-points, 6 steps) to 12 min (120 atoms, 12 k-points, cell with vacuum, 7 steps) on 16 vCPUs (AMD EPYC), summing to 57 min.", "r²SCAN+U single point with band energies, 3 runs (120 atoms, spin-polarised, cell with vacuum): from 8.7 min (16 k-points, bands at 20 k-points) to 13 min (15 k-points, bands at 22 k-points) on 16 vCPUs (AMD EPYC), summing to 31 min.", "r²SCAN+U single point with band energies (24 atoms, 36 k-points, bands at 1 k-point, spin-polarised): 57 s on 4 vCPUs (Intel Xeon).", "HSE06 single point with band energies (24 atoms, 36 k-points, bands at 1 k-point, spin-polarised): 1.9 min on 16 vCPUs (AMD EPYC).", "HSE06 single point, with its SCF unconverged, 4 runs (72 atoms, spin-polarised, cell with vacuum): from 22 min to 28 min (both of those: 9 k-points) on 16 vCPUs (AMD EPYC), summing to 1.7 h.", "HSE06 single point, with its SCF unconverged, 2 runs (72 atoms, 6 k-points, spin-polarised, cell with vacuum): 16 to 19 min each on 32 vCPUs (AMD EPYC).", "r²SCAN+U single point, out of memory, 3 runs (120 atoms, spin-polarised, cell with vacuum): from 7 s (9 k-points) to 14 s (12 k-points) on 32 vCPUs, summing to 35 s.", "Together these used 439 vCPU-hours."]}}